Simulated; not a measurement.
{"formula": "Mg2HgSe3", "space_group": "Cc", "property": "refractive index and optical absorption", "method": {"name": "r²SCAN+rVV10 by independent particles, moved to HSE06's gap, without excitons, local fields, phonons or spin–orbit coupling", "program": "dft", "known_error": "In our tests on 54 crystals with direct gaps over 1.2 eV, it missed the refractive index measured below the gap by 3% on average, while Abbe numbers were about a quarter too high, and absorption near the edge was often only half the measured."}, "notes": ["The onsets share the error of HSE06's gap. In our tests on 150 semiconductors to which it gave 1 to 4 eV, HSE06 missed the measured gap by 0.3 eV on average, and was up to about 1 eV too narrow in ionic ones.", "The remaining notes are on the crystal's structure and ground state.", "The gap in r²SCAN+rVV10 is typically 20 to 30% too narrow, by our tests."], "caution": "Some of these results are doubtful; see the notes after them.", "structure": {"cell": {"a": 7.338, "b": 12.708, "c": 7.362, "beta": 109.62}, "sites": [["Mg", "4a", 0, 0.0822, 0], ["Mg", "4a", 0.0043, 0.249, 0.5005], ["Hg", "4a", 0.0033, 0.4138, 0.0002], ["Se", "4a", 0.3706, 0.0878, 0.1162], ["Se", "4a", 0.3745, 0.257, 0.6311], ["Se", "4a", 0.3895, 0.4162, 0.1309]], "relaxed_in": "r²SCAN+rVV10", "starting_structure": "a calculated one from the Alexandria database"}, "values": {"refractive_index_at_long_wavelengths": 2.36, "electronic_permittivity": 5.58, "refractive_index_at_589_nm": 2.62, "refractive_index_at_589_nm_by_polarisation": {"along b": 2.59, "at 10° from a": 2.6, "at 30° from c": 2.66}, "birefringence_at_long_wavelengths": 0.023, "birefringence_at_589_nm": 0.072, "abbe_number": null, "onset_of_direct_absorption_at_1_per_μm_eV": 2.25, "onset_above_band_gap_eV": 0.05, "onset_of_direct_absorption_at_10_per_μm_eV": 3.08, "direct_absorption_at_589_nm_per_μm": 0, "efficiency_of_an_ideal_solar_cell_0.5_μm_thick_by_direct_absorption_percent": 17.2}, "ground_state": {"method": "r²SCAN+rVV10", "program": "dft", "energy_above_hull_meV_per_atom": 33, "magnetic_order": "none"}, "notes_on_the_results": {"notes": ["Every transition is moved up by 0.47 eV, which makes the least direct gap 2.20 eV, as in HSE06. That is also its band gap.", "The transition across r²SCAN+rVV10's least direct gap, at Γ, is allowed: its Kane energy 2|p|²/m is 3.01 eV, as a mean over polarisations. Another strong transition lies only 0.05 eV higher, and isn't counted.", "The polarisations' onsets lie close together: their spread, from where one reaches 1 per μm to where all do, is 0.07 eV.", "Up to 9 eV, the mean ε₂, smoothed, has peaks of 6.0 at 4.1 eV, 8.8 at 6.3 eV and 8.2 at 8.2 eV.", "The mean index rises by 0.2043 from 656 to 486 nm, for an Abbe number of 7.9, which doesn't count, since the crystal absorbs at or near those wavelengths.", "Sunlight (AM1.5G) offers 10.7 mA/cm² above the band gap of 2.20 eV, of which a film 500 nm thick on a mirror, with no reflection at its front, absorbs 9.9. With only the radiative loss of a perfect absorber with that gap, a film's efficiency would be 17.2%.", "Spin–orbit coupling, which is left out, narrows the least direct gap by 0.12 eV, and may move the onsets by as much. The absorption at 589 nm could then be much stronger."]}, "run_times": {"this_property": ["HSE06 single point (12 atoms, 3×3×3 k-mesh): 50 s on 16 vCPUs (AMD EPYC).", "r²SCAN+rVV10 single point with independent-particle optics, 2 runs (12 atoms, 60 k-points): 50 s (1 k-point for the optics, 22 empty bands) and 16 min (59 empty bands) on 4 vCPUs (AMD EPYC).", "Together these used 81 vCPU-minutes."]}}